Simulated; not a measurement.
{"formula": "BaSi6ON8", "space_group": "Imm2", "property": "elastic stiffness", "method": {"name": "r²SCAN, from the stresses under strains of about 1% with the atoms relaxed, at 0 K", "program": "dft", "known_error": "In our tests of r²SCAN on semiconductors and insulators without moments, the bulk modulus was typically 6% from the measured one (167 crystals), and the shear modulus 4%, mostly too high (57)."}, "notes": ["The constants are the independent ones, in Voigt's notation, with x along a and y in the plane of a and b.", "The first three moduli are a polycrystal's, as Hill's means of Reuss's and Voigt's bounds, and they give the sound speeds and the Debye temperature. The hydrostatic bulk modulus is a single crystal's, in the limit of zero pressure. The minimum conductivity is Cahill's estimate of what vibrations alone would carry in the same solid fully disordered, at high temperature, and isn't the crystal's.", "An elastically stable crystal can still have unstable vibrations.", "The remaining notes are on the crystal's structure and ground state.", "The gap in r²SCAN is typically 20 to 30% too narrow, by our tests."], "structure": {"cell": {"a": 8.121, "b": 9.716, "c": 4.841}, "sites": [["Ba", "2a", 0, 0, 0], ["Si", "4d", 0, 0.3389, 0.4616], ["Si", "8e", 0.1959, 0.3406, 0.9653], ["O", "2b", 0, 0.5, 0.3791], ["N", "4c", 0.2281, 0, 0.4358], ["N", "4d", 0, 0.3121, 0.8112], ["N", "8e", 0.1747, 0.2776, 0.3038]], "relaxed_in": "r²SCAN", "starting_structure": "a calculated one from the Materials Project"}, "values": {"bulk_modulus_GPa": 180, "shear_modulus_GPa": 110, "young_modulus_GPa": 273, "poisson_ratio": 0.25, "elastically_stable": true, "elastic_constants_GPa": {"C11": 291, "C12": 132, "C13": 74.1, "C22": 409, "C23": 82.3, "C33": 362, "C44": 74.8, "C55": 139, "C66": 96.5}, "density_g_per_cm3": 3.77, "hydrostatic_bulk_modulus_GPa": 178, "bulk_modulus_bounds_GPa": [178, 182], "shear_modulus_bounds_GPa": [106, 114], "universal_anisotropy_index": 0.39, "bulk_over_shear_modulus": 1.64, "young_moduli_along_x_y_z_GPa": [242, 342, 336], "linear_compressibilities_along_x_y_z_per_TPa": [2.35, 1.29, 1.99], "longitudinal_sound_speed_km_per_s": 9.3, "transverse_sound_speed_km_per_s": 5.39, "mean_sound_speed_km_per_s": 5.98, "debye_temperature_K": 780, "minimum_lattice_thermal_conductivity_W_per_m_K": 2.1}, "ground_state": {"method": "r²SCAN", "program": "dft", "energy_above_hull_meV_per_atom": 0, "magnetic_order": "none"}, "run_times": {"this_property": ["r²SCAN relaxation in a fixed cell for the elastic constants, 7 runs (16 atoms, 96 k-points): from 11 s (3 steps) to 54 s (8 steps) on 16 vCPUs, summing to 4.2 min."]}}